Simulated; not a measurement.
{"formula": "Au3InAl", "space_group": "P2_1/m", "property": "plasma frequency and Fermi velocity", "method": {"name": "r²SCAN", "program": "The DFT code and BoltzTraP2 26.3.1", "known_error": "In our tests on 28 metals, its plasma frequencies missed the measured ones by 13% in the median and were mostly too high, most of all in the magnets Fe and FeSn, at 1.7 and 2.6 times the measured."}, "notes": ["BoltzTraP2 interpolated the bands from 6006 irreducible k-points. The sums over the Fermi surface are at 300 K, without spin–orbit coupling. The plasma frequency is Drude's, unscreened. All electrons are taken to have one mean free path λ, which isn't calculated. Correlations that make electrons heavier are left out."], "values": {"plasma_frequency_eV": 6.7, "rms_fermi_velocity_1e5_m_per_s": 11.1, "resistivity_times_mean_free_path_1e-16_ohm_m2": 12.6, "lowest_plasma_frequency_eV": 6.26, "highest_plasma_frequency_eV": 7.23, "resistivity_times_mean_free_path_along_best_axis_1e-16_ohm_m2": 11.1, "resistivity_times_mean_free_path_along_worst_axis_1e-16_ohm_m2": 14.3}, "structure": {"cell": {"a": 5.4, "b": 4.358, "c": 8.08, "beta": 90.77}, "sites": [["Au", "2e", 0.0521, 0.25, 0.2226], ["Au", "2e", 0.1569, 0.25, 0.5783], ["Au", "2e", 0.6584, 0.25, 0.9446], ["In", "2e", 0.5369, 0.25, 0.3392], ["Al", "2e", 0.1628, 0.25, 0.9023]], "relaxed_in": "r²SCAN", "starting_structure": "a calculated one from the Alexandria database"}, "ground_state": {"method": "r²SCAN", "program": "dft", "energy_above_hull_meV_per_atom": 48, "magnetic_order": "none"}, "notes_on_the_results": {"notes": ["The plasma frequency is 7.23 eV along b, 6.59 at 26° from [10−1] and 6.26 at 3° from [101], with a root mean square of 6.70. On their own k-mesh, these sums have 0.27 states per eV and atom at the Fermi level.", "The resistivity times λ is 11.1 × 10⁻¹⁶ Ω m² along b, 12.8 at 18° from [10−1] and 14.3 at 5° from [101], with a harmonic mean of 12.6."]}, "run_times": {"this_property": ["r²SCAN single point with band energies, 15 runs (10 atoms, 252 k-points): from 10 s (bands at 118 k-points) to 34 s (bands at 1,067 k-points) on 16 vCPUs (AMD EPYC), summing to 6.2 min.", "BoltzTraP2, band interpolation and Boltzmann transport, 4 runs (10 atoms, 6 bands): from 11 s (118 irreducible k-points) to 26 s (2,134 irreducible k-points) on 4 vCPUs (AMD EPYC), summing to 64 s.", "BoltzTraP2, band interpolation and Boltzmann transport (10 atoms, 6 bands, 6,006 irreducible k-points): 96 s on 32 vCPUs (AMD EPYC).", "Together these used 2.6 vCPU-hours."]}}